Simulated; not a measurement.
{"formula": "HfCo", "space_group": "Pm-3m", "property": "a calculation that gave no result", "of": "relaxed structure and ground state", "method": {"name": "OFR2", "program": "VASP 6.6.1", "in_general": "The crystal is relaxed with density functional theory in VASP, a plane-wave PAW code, using OFR2, a meta-GGA functional that takes the density's Laplacian in place of the orbitals' kinetic energy, with spin. DFT starts from a learned potential's guess (PET-MAD or PET-OMat) where that lies near the starting structure, and from the starting structure too where the guess goes far. A few collinear magnetic orders are tried wherever a moment survives, and the relaxation keeps the starting symmetry unless such an order lowers it. All this is at 0 K, for perfectly ordered crystals, without zero-point energy, spin–orbit coupling, a Hubbard U or long-range dispersion forces. VASP gives the energies, forces and stresses, and our own optimiser moves the atoms and the cell, with the stress corrected for the finite cutoff. In our tests 14 of 17 magnets with up to four atoms gave a result, for 4 to 38 core-hours each, and most larger ones hadn't after three hours on 16 CPUs. Its stress missed its energy's slope by enough to move the volumes of elemental H, Mn and Fe by 4 to 5%, and its forces on Zr were noisy by up to 0.08 eV/Å. Two elements that it doesn't take here converged in it to energies that seem too low by over 0.1 eV per atom, and a compound could do the same."}, "notes": ["Its times may leave out other runs that it had begun."], "structure": {"relaxed_in": null, "starting_structure": "a measured one from the Crystallography Open Database", "before_relaxation": {"space_group": "Pm-3m", "cell": {"a": 3.164}, "sites": [["Hf", "1a", 0, 0, 0], ["Co", "1b", 0.5, 0.5, 0.5]]}}, "notes_on_the_results": {"notes": ["The electrons settled in another state when the bands were calculated."]}, "run_times": {"this_calculation": ["VASP, OFR2 single point, 16 runs (light settings): from 35 s (2 atoms, 1,372 k-points) to 11 min (4 atoms, 864 k-points, spin-polarised) on 4 vCPUs (AMD EPYC), summing to 60 min.", "VASP, OFR2 single point, 3 runs (8 atoms, spin-polarised): from 10 min (432 k-points, light settings) to 1.7 h (864 k-points) on 16 vCPUs, summing to 2.2 h.", "The learned potential PET-OMat, finite-difference Hessian to precondition DFT's relaxation, 15 runs: from 7 s (2 atoms) to 18 s (8 atoms) on 4 vCPUs (AMD EPYC), summing to 2.4 min.", "VASP, OFR2 relaxation, 4 runs (2 atoms): from 2.6 min (3,456 k-points, 3 steps) to 14 min (1,458 k-points, spin-polarised, 3 steps) on 4 vCPUs (AMD EPYC), summing to 34 min.", "VASP, OFR2 relaxation, 11 runs (spin-polarised): from 3.7 min (2 atoms, 3,456 k-points, 3 steps) to 2.7 h (4 atoms, 1,728 k-points, 18 steps) on 16 vCPUs, summing to 8.0 h.", "VASP, OFR2 relaxation (8 atoms, 864 k-points, spin-polarised, 6 steps): 1.8 h on 32 vCPUs (AMD EPYC).", "VASP, OFR2 relaxation, with its SCF unconverged (8 atoms, 196 k-points, spin-polarised): 2.2 h on 16 vCPUs (AMD EPYC).", "VASP, OFR2 relaxation, with its SCF unconverged (8 atoms, 864 k-points, spin-polarised): 2.0 h on 32 vCPUs (AMD EPYC).", "VASP, check of an input that wasn't run, unfinished, 2 runs: 1 to 2 s each on 16 vCPUs (AMD EPYC).", "VASP, check of an input that wasn't run, unfinished: 1 s on 32 vCPUs (AMD EPYC).", "VASP, OFR2 single point, with its SCF unconverged (8 atoms, 864 k-points, spin-polarised): 89 min on 16 vCPUs (Intel Xeon).", "VASP, OFR2 single point with band energies, 3 runs (2 atoms, 3,456 k-points, bands at 140 k-points, spin-polarised): 2.5 to 3.6 min each on 16 vCPUs (Intel Xeon), summing to 9.4 min.", "Together these used 352 vCPU-hours."]}}